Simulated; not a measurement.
{"formula": "SiAsSe3", "space_group": "R-3", "property": "lattice thermal conductivity", "of": {"temperature_K": 300}, "method": {"name": "the phonons' Boltzmann equation with three-phonon, four-phonon and isotope scattering, and wave-like tunnelling between branches, on forces from r²SCAN+rVV10", "program": "The DFT code, phono3py 4.13 and FourPhonon 1.3, with our own scripts for the force constants", "known_error": "In our test of r²SCAN+rVV10 near 300 K on 14 crystals of layers or chains, and none of molecules, it was typically a factor of 1.4 from the measured value, and mostly too high."}, "notes": ["The crystal is taken as perfectly ordered, and any mixing of its elements on one kind of site, as in a solid solution, would usually lower the conductivity, and greatly if their masses differ widely.", "The conductivity is a mean over directions, for the perfect lattice as it is at 0 K, whether or not that survives to this temperature.", "The force constants were fitted to the forces in 142 randomly displaced supercells, with Born charges found by perturbation theory with r²SCAN.", "Across weak bonds the value is the least sure: in three layered crystals, other random supercells moved it by 11 to 24%, and the ratio of the best direction to the worst by up to 37%.", "The strongest bonds set the cubic forces' share, which says little of a loosely held atom.", "The carriers' medians are weighted by the heat that each mode carries, and that of the free path needn't be the product of the other two. These medians follow whichever modes still carry the heat, so more scattering can raise them.", "The carriers' speed along a direction is only its part that way, and the figures that name no direction are of the mean.", "Branches are counted from the lowest at each wavevector.", "The phonons' mesh has 1,089 wavevectors, and a listed mode's share of the heat is that of all its equivalent wavevectors together. The modes nearest Γ also stand for the longer waves that the mesh misses, so their shares, and those of the lowest frequencies, depend on the mesh.", "Tunnelling between branches is in the conductivity, and is left out of the shares of the heat and of the medians.", "The grains' walls are taken to scatter every phonon. The values by axis within one grain have the bulk crystal's tunnelling.", "Wavevectors q are in the reciprocal axes of the conventional cell.", "The remaining notes are on the crystal's structure and ground state.", "The gap in r²SCAN+rVV10 is typically 20 to 30% too narrow, by our tests."], "caution": "Some of these results are doubtful; see the notes after them.", "values": {"conductivity_W_per_m_K": 1.8, "conductivity_by_axis_W_per_m_K": {"a": 2.5, "b": 2.5, "c": 0.39}, "isotopically_pure_conductivity_W_per_m_K": 1.8, "conductivity_in_100_nm_grains_W_per_m_K": 1.3, "conductivity_by_axis_within_one_100_nm_grain_W_per_m_K": {"a": 1.8, "b": 1.8, "c": 0.34}, "frequency_below_which_heat_is_carried_in_100_nm_grains_cm-1": {"50%": 42, "90%": 113}, "percent_of_heat_by_the_lowest_three_branches_in_100_nm_grains": 59, "lattice_thermal_diffusivity_mm2_per_s": 1.2, "isochoric_heat_capacity_MJ_per_m3_K": 1.47, "heat_carriers": {"median_free_path_nm": 25, "median_speed_km_per_s": 2.1, "median_lifetime_ps": 9.4, "percent_of_heat_capacity_that_carries_half_the_heat": 1.1}, "heat_carriers_along_the_best_direction": {"median_speed_km_per_s": 1.8, "median_lifetime_ps": 9.5, "percent_of_heat_capacity_that_carries_half_the_heat": 0.65}, "heat_carriers_along_the_worst_direction": {"median_speed_km_per_s": 0.85, "median_lifetime_ps": 5.4, "percent_of_heat_capacity_that_carries_half_the_heat": 0.6}, "frequency_below_which_heat_is_carried_cm-1": {"50%": 34, "90%": 96}, "percent_of_heat_by_frequency_cm-1": {"0 to 20": 18, "20 to 40": 42, "40 to 60": 15, "60 to 80": 11, "80 to 100": 5, "100 to 120": 3, "120 to 140": 2, "over 140": 4}, "percent_of_heat_by_branch": {"1": 13, "2": 27, "3": 29, "4": 5, "5": 4, "6": 3, "7 to 30": 19}, "modes_that_carry_the_most_heat": [{"branch": 3, "at": "q = (1/11, 0, 0)", "equivalent_wavevectors": 6, "frequency_cm-1": 22, "speed_km_per_s": 4.0, "lifetime_ps": 34, "percent_of_heat": 5.4}, {"branch": 2, "at": "q = (1/11, 0, 0)", "equivalent_wavevectors": 6, "frequency_cm-1": 13, "speed_km_per_s": 2.5, "lifetime_ps": 75, "percent_of_heat": 4.5}, {"branch": 3, "at": "q = (1/11, 0, 1/3)", "equivalent_wavevectors": 6, "frequency_cm-1": 23, "speed_km_per_s": 3.9, "lifetime_ps": 27, "percent_of_heat": 3.4}, {"branch": 3, "at": "q = (0, 1/11, 1/3)", "equivalent_wavevectors": 6, "frequency_cm-1": 23, "speed_km_per_s": 3.9, "lifetime_ps": 26, "percent_of_heat": 3.4}, {"branch": 2, "at": "q = (1/11, 0, 1/3)", "equivalent_wavevectors": 6, "frequency_cm-1": 14, "speed_km_per_s": 2.4, "lifetime_ps": 53, "percent_of_heat": 2.7}, {"branch": 2, "at": "q = (0, 1/11, 1/3)", "equivalent_wavevectors": 6, "frequency_cm-1": 14, "speed_km_per_s": 2.4, "lifetime_ps": 48, "percent_of_heat": 2.5}, {"branch": 3, "at": "q = (0, 1/11, 2/3)", "equivalent_wavevectors": 6, "frequency_cm-1": 24, "speed_km_per_s": 3.5, "lifetime_ps": 17, "percent_of_heat": 1.4}, {"branch": 3, "at": "q = (1/11, 0, 2/3)", "equivalent_wavevectors": 6, "frequency_cm-1": 24, "speed_km_per_s": 3.4, "lifetime_ps": 16, "percent_of_heat": 1.3}], "heat_capacity_weighted_anharmonic_linewidth_percent_of_frequency": 2.3, "cubic_forces_at_classical_thermal_displacements_percent_of_harmonic": 17, "four_phonon_percent_of_heat_carrying_phonons_scattering": 15, "tunnelling_percent_of_conductivity": 8}, "structure": {"cell": {"a": 6.425, "c": 21.658}, "sites": [["As", "6c", 0, 0, 0.1943], ["Si", "6c", 0, 0, 0.447], ["Se", "18f", -0.0115, 0.3287, 0.5893]], "relaxed_in": "r²SCAN+rVV10", "starting_structure": "a guess, made by putting other elements into a known structure and scaling its cell"}, "ground_state": {"method": "r²SCAN+rVV10", "program": "dft", "energy_above_hull_meV_per_atom": 66, "magnetic_order": "none"}, "notes_on_the_results": {"notes": ["The conductivity would be 20% higher without four-phonon scattering, and 3% lower in the relaxation-time approximation.", "Our own correction for the longest sound waves, which phono3py's mesh samples poorly, gives 10% of the conductivity.", "Tunnelling isn't calculated again for the mean values without four-phonon scattering, with one isotope of each element and in grains, but is held at 0.14 W/(m K).", "By the fitted force constants, the lowest optical mode at Γ is 57 cm⁻¹, moving the atoms mostly along c, with 55% of its kinetic energy on As and 45% on Se; and the lowest mode of the waves that double the cell, at q = (0, 0, 3/2), is 12 cm⁻¹, moving the atoms mostly perpendicular to c, with 67% of its kinetic energy on Se and 24% on As. Under 40 cm⁻¹ the fit can be off by tens of cm⁻¹, and can hide a weak instability.", "In its harmonic spectrum, by frozen waves, a mode at Γ or on the zone's boundary is too soft, beside the calculation's noise, to be sure of its frequency or that it's real.", "The remaining notes are on the crystal's structure and ground state.", "The crystal's relaxation moved far from the starting structure."]}, "run_times": {"this_property": ["Drawing of randomly displaced supercells: 1 s on 4 vCPUs (Intel Xeon).", "r²SCAN+rVV10 single point, 142 runs: from 9 s (30 atoms, 2×2×2 k-mesh) to 35 s (50 atoms, 12 k-points) on 16 vCPUs (AMD EPYC), summing to 41 min.", "r²SCAN+rVV10 single point, 4 runs (30 atoms, 6 k-points): 19 to 28 s each on 4 vCPUs (AMD EPYC), summing to 89 s.", "r²SCAN DFPT permittivity and Born charges with their ground state (10 atoms, 81 k-points, further k-points of its own for the field's response): 72 s on 16 vCPUs (AMD EPYC).", "phono3py and FourPhonon, phonon Boltzmann transport with three-phonon scattering and randomly sampled four-phonon processes, after a fit of force constants to given forces (10 atoms, 1,089 three-phonon q-points): 4.7 min on 16 vCPUs (AMD EPYC).", "Together these used 13 vCPU-hours."]}}